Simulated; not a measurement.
{"formula": "SrCu3Fe4O12", "space_group": "Im-3", "property": "band gap", "method": {"name": "HSE06, without phonons or spin–orbit coupling", "program": "dft", "known_error": "In our tests HSE06 left no gap in two magnets that are measured to have one of about 1 eV or more."}, "notes": ["The calculation keeps the crystal's symmetry, so it could miss a gap that needs orbitals or charges to order, or atoms to pair.", "The remaining notes are on the crystal's structure and ground state.", "r²SCAN binds monovalent Cu in oxides too weakly against divalent Cu and the metal, by about 0.1 eV for each Cu atom in our test against measurement. So it makes Cu₂O unstable against CuO and Cu, though the real one is stable.", "r²SCAN+U can choose the wrong magnetic order, or give one to a crystal that really has none."], "caution": "The crystal's structure or ground state is in some doubt; see the notes after the results.", "values": {"band_gap_eV": 0.0, "sizes_of_the_largest_moments_within_atomic_spheres_μB": {"Fe": 3.91, "O": 0.1}}, "structure": {"cell": {"a": 7.387}, "sites": [["Sr", "2a", 0, 0, 0], ["Cu", "6b", 0, 0.5, 0.5], ["Fe", "8c", 0.25, 0.25, 0.25], ["O", "24g", 0, 0.1705, 0.3161]], "relaxed_in": "r²SCAN+U (U = 2.5 eV on Fe)", "starting_structure": "a calculated one from the Materials Project"}, "ground_state": {"method": "r²SCAN+U", "program": "dft", "energy_above_hull_meV_per_atom": 38, "band_gap_eV": 0.0, "magnetic_order": "antiferromagnetic"}, "notes_on_the_results": {"notes": ["The remaining notes are on the crystal's structure and ground state.", "In its magnetic order, a distortion strains the crystal by up to 0.5%, which is averaged out in the structure that is given.", "The crystal comes out as a metal with its U, which suits insulators: a U favours moments, and an order of charges or orbitals that would open a gap can be missed."]}, "run_times": {"this_property": ["HSE06 single point with band energies, 2 runs (40 atoms, 36 k-points, bands at 6 k-points, spin-polarised): 12 to 13 min each on 32 vCPUs (AMD EPYC).", "PBEsol+U single point, 2 runs (40 atoms, 8 k-points, spin-polarised): 18 to 22 s each on 4 vCPUs (AMD EPYC).", "PBEsol+U search for the lowest filling of the orbitals (40 atoms, 8 k-points, spin-polarised, light settings): 55 s on 4 vCPUs (AMD EPYC).", "Together these used 14 vCPU-hours."]}}